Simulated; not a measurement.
{"formula": "Mn3Fe", "space_group": "Cmcm", "property": "electric field gradients and quadrupole couplings", "method": {"name": "r²SCAN", "program": "dft", "known_error": "In our tests on 74 crystals, none a known magnet or with a U, 83 quadrupole couplings lay typically 10% from the measured ones, but small ones can be far off, and in four salts with nearly degenerate d orbitals Fe's Mössbauer splittings were mostly 1.6 to 3 times too large."}, "notes": ["The gradients are for atoms at rest. Vzz is the tensor's principal value of largest size. A coupling is the size of eQVzz/h, for the isotope's tabulated quadrupole moment Q (Stone, IAEA, INDC(NDS)-0833, 2021). A site's number counts its element's sites in the structure's order.", "The gradients are those of the magnetic state, whose order, uneven filling of the orbitals or slight distortion can give a site a gradient or an asymmetry that the structure's symmetry forbids. Where it makes a site's atoms differ, the largest is given. An NQR line leaves out the hyperfine field of that order, which would split it.", "The remaining notes are on the crystal's structure and ground state.", "r²SCAN puts the magnetic metals Cr, Fe and Co too low in energy beside many of their compounds, so one that has been made can seem unstable, most of all where that element is among its competing phases.", "A non-collinear magnetic order, of which none was calculated, may be lower.", "r²SCAN can give a metal moments that are too large, or that the real one lacks, and can choose the wrong order.", "r²SCAN's large moments on Mn made several metals' volumes over 5% too large in our tests."], "caution": "Some of these results are doubtful; see the notes after them.", "values": {"sites": {"Mn1": {"Vzz_1e21_V_per_m2": -1.07, "asymmetry": 0.57, "Vzz_axis": "along c", "isotope": "55Mn", "quadrupole_coupling_size_MHz": 8.5, "highest_NQR_line_MHz": 2.41}, "Mn2": {"Vzz_1e21_V_per_m2": 2.94, "asymmetry": 0.34, "Vzz_axis": "at 81° to its shortest bond (to Fe)", "isotope": "55Mn", "quadrupole_coupling_size_MHz": 23.5, "highest_NQR_line_MHz": 6.88}, "Fe": {"Vzz_1e21_V_per_m2": 2.58, "asymmetry": 0.82}}}, "structure": {"cell": {"a": 5.525, "b": 8.753, "c": 4.334}, "sites": [["Mn", "4c", 0, 0.1577, 0.25], ["Mn", "8g", 0.2475, 0.8999, 0.25], ["Fe", "4c", 0, 0.6404, 0.25]], "relaxed_in": "r²SCAN", "starting_structure": "a calculated one from the Open Quantum Materials Database"}, "ground_state": {"method": "r²SCAN", "program": "dft", "energy_above_hull_meV_per_atom": 84, "magnetic_order": "ferrimagnetic"}, "notes_on_the_results": {"notes": ["By Löwdin's projections, Mn1's d orbitals hold 5.52 electrons, and dxy + dx²−y² − (dxz + dyz)/2 − dz² is −0.02, with z along the axis of Vzz; Mn2's d orbitals hold 5.76 electrons, and dxy + dx²−y² − (dxz + dyz)/2 − dz² is +0.05, with z along the axis of Vzz. These counts move charge from anions to cations, so they compare only between sites with like neighbours, and to about 0.03 electron. A positive imbalance makes Vzz more positive, but uneven p orbitals, which aren't counted, often outweigh it.", "At Fe, a coarser mesh of k-points may change the gradient by up to a quarter, or by 0.04 × 10²¹ V/m² where it is small.", "Where the asymmetry is near 1, Vzz's sign and axis say little.", "The remaining notes are on the crystal's structure and ground state.", "The crystal's relaxation began in space group P6_3/mmc with 8 atoms in the primitive cell, and didn't keep that symmetry.", "Another structure of this formula, one built by analogy with a form of FeNi₃, in space group P4/mmm, lies 34 meV per atom below the crystal."]}, "run_times": {"this_property": ["r²SCAN single point with electric field gradients, 2 runs (8 atoms, spin-polarised): 76 s (1,728 k-points) and 3.6 min (4,096 k-points) on 16 vCPUs (AMD EPYC).", "r²SCAN single point (8 atoms, 864 k-points, spin-polarised): 50 s on 16 vCPUs (AMD EPYC).", "Together these used 91 vCPU-minutes."]}}